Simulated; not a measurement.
{"material": "amorphous SiO₂/largely crystalline HfO₂ with an oxide layer of 50% La and 50% U", "family": "dipole layers between amorphous silica and largely crystalline hafnia", "design": {"dopant": "U", "codopant": "La", "share": 50}, "added_cations_1e14_per_cm2": {"La": 3.63, "U": 3.63}, "method": "Learned potentials made this structure. NEP89 quenched the two films, and PET-MAD relaxed them, and then, with every mass set to 25 u, melted the middle of the stack at 5000 K, held it at 3200 K for 4.5 ps, cooled it to 1400 K in 9 ps and then to 100 K, and relaxed it. r²SCAN at 500 eV (PAW, Γ point, dipole correction) then relaxed it for up to 12 steps, towards 0.12 eV/Å. Atoms tagged 0 stayed where the potentials put them, and those tagged 2 moved as one body. The undoped stacks' and crystalline oxides' values were calculated beforehand in the DFT code, with the same PAW files. A threshold shift is the vacuum step of a blank, which is the same stack with a layer of HfO₂, less this stack's.", "check_against_measurements": "This method missed its check: for six elements, differences between mean shifts were 0.32 V off, where 0.25 was allowed and predicting no change gives 0.44. That supports a large change's direction, and not its size. The other quantities are unchecked. No measured shift was compared for U.", "limits": "There is no silicon channel, gate metal or fixed charge, and the layer was put at the interface by hand. The potentials have no explicit long-range electrostatics. PET-MAD's energies favour large dipoles more than r²SCAN's do, so it probably exaggerates differences between layers. The slab's free faces can set its gap. The melt's height is fixed by an assumed volume for each oxide, which the added thickness mostly repeats.", "note": "This is one small glass. Its step scatters from glass to glass by 0.6 to 1.2 V, depending on the layer, so only the mean of many is a prediction. A state's shares are as the DFT code divides it among the atoms, and another division would give other shares.", "zero_of_the_shifts": "The blank only adds HfO₂ to HfO₂, which should shift nothing, yet its vacuum step lies 0.26 ± 0.05 V from that of the stack with no layer, for an unknown cause. So the zero of these shifts is unsure by about that much, and those from the blank were mostly more negative than the measured ones.", "threshold_shift_of_all_cells_V": {"mean": -0.339, "standard_error": 0.064, "cells": 125, "mean_from_the_stack_with_no_layer": -0.081}, "r2SCAN": {"vacuum_step_hafnia_less_silica_eV": -0.754, "slab_gap_eV": 0.947, "highest_filled_state_shares": {"Si": 0.0, "O": 0.95, "Hf": 0.04, "U": 0.0, "La": 0.0}, "lowest_empty_state_shares": {"Si": 0.0, "O": 0.07, "Hf": 0.0, "U": 0.93, "La": 0.0}, "threshold_shift_V": -1.328, "largest_force_left_eV_per_angstrom": 0.084, "dopants": {"La": {"effective_coordination_number": 4.83, "oxygen_bond_angstrom": 2.404, "share_of_its_oxygens_on_Si": 0.45, "share_of_its_oxygens_on_Hf": 0.5}, "U": {"effective_coordination_number": 5.0, "oxygen_bond_angstrom": 2.047, "share_of_its_oxygens_on_Si": 0.5, "share_of_its_oxygens_on_Hf": 0.36}}, "Si_O_Si_bridges": 39, "oxygens_on_one_Si": 18, "O_O_bonds": 0}, "structure_from_the_learned_potentials": {"cell_angstrom": [10.5, 10.5, 30.0], "elements": "Si Si Si O O Si O Si O O O O O Si O Si O Si O O O Si O O Si O O O O O Si Si Si O Si Si O Si O O O O Si O Si O O O O O Si Si O O O Si Si O O O Si O O Si O O O O O O O O Hf O O O Hf O O O O O O O O O O O Hf Hf O O O O Hf O Hf Hf Hf Hf Hf O O O O Hf O Hf O Hf Hf O O O O Hf O O Hf O Hf Hf Hf O O Hf Hf O Hf Hf O O O O Hf O O O O O O O O O U U La O O O O La O O O O O U O O O La U O O O O O La O", "tags": "10000010011110101010001000001111110011000001101000111111111011110110100012221221221222211111122111212121121212221121112221122111221221211122122111111111111111111111111111", "positions_angstrom": [[2.719, 5.502, 11.069], [4.351, 6.326, 8.788], [2.448, 8.462, 7.939], [2.838, 4.144, 6.099], [7.627, 9.33, 5.242], [5.653, 1.527, 7.689], [5.06, 0.844, 9.028], [7.677, 0.293, 5.936], [6.146, 0.677, 6.369], [1.759, 2.251, 13.477], [8.198, 7.996, 17.565], [4.096, 6.136, 10.406], [8.377, 4.663, 14.069], [7.079, 5.138, 6.042], [6.256, 3.64, 12.932], [1.261, 4.443, 6.349], [3.143, 6.366, 14.843], [0.442, 7.311, 6.29], [5.234, 8.955, 10.218], [1.574, 8.473, 6.556], [0.241, 3.421, 5.548], [9.214, 2.897, 5.864], [9.413, 7.145, 12.005], [8.537, 1.519, 5.205], [8.112, 7.9, 5.872], [5.745, 7.101, 8.63], [7.882, 7.853, 7.492], [10.353, 6.924, 7.741], [9.778, 5.388, 9.796], [3.595, 10.418, 14.453], [1.584, 9.671, 10.518], [5.457, 3.196, 14.257], [7.49, 8.315, 16.107], [1.682, 5.855, 9.894], [7.291, 6.694, 8.482], [4.309, 4.074, 6.778], [0.6, 10.043, 14.369], [7.255, 4.923, 12.86], [3.362, 9.729, 8.287], [4.557, 2.524, 7.09], [8.149, 4.062, 5.48], [8.451, 0.153, 7.354], [8.473, 1.536, 8.222], [0.683, 0.493, 10.344], [4.289, 10.057, 9.598], [7.405, 5.312, 7.633], [1.467, 8.585, 9.279], [3.285, 7.091, 7.854], [7.002, 2.208, 8.292], [9.685, 7.836, 5.437], [4.754, 0.565, 13.552], [8.853, 6.098, 10.9], [7.784, 6.888, 9.99], [6.41, 9.49, 16.223], [4.353, 4.889, 17.075], [9.814, 1.046, 11.036], [3.092, 2.886, 12.836], [8.861, 1.281, 9.759], [10.018, 2.42, 11.873], [4.376, 4.826, 8.212], [1.888, 6.27, 13.865], [2.857, 3.965, 11.601], [5.616, 1.6, 14.572], [0.466, 5.723, 8.801], [0.984, 4.418, 7.969], [3.892, 3.651, 14.087], [3.103, 10.203, 10.738], [9.368, 2.627, 7.462], [4.128, 1.683, 12.479], [7.318, 6.586, 5.307], [1.026, 5.926, 5.711], [5.529, 4.662, 5.852], [6.041, 9.955, 20.632], [3.763, 6.446, 22.972], [6.251, 1.2, 24.732], [3.764, 9.945, 22.974], [7.804, 3.059, 20.61], [6.293, 6.446, 22.775], [1.046, 6.442, 22.796], [4.853, 1.047, 21.181], [6.25, 4.697, 24.729], [3.451, 1.192, 24.792], [7.566, 0.893, 20.729], [8.69, 8.194, 24.795], [1.005, 4.692, 24.752], [6.25, 8.202, 24.725], [9.02, 2.939, 22.98], [4.613, 6.605, 18.923], [9.023, 10.194, 19.849], [7.93, 6.743, 19.347], [10.213, 8.311, 21.225], [0.746, 7.352, 14.279], [1.109, 8.901, 11.861], [6.292, 9.953, 22.771], [2.302, 6.443, 24.375], [5.474, 0.174, 18.809], [1.406, 9.863, 20.568], [1.041, 3.297, 20.453], [10.138, 1.191, 23.275], [10.044, 2.238, 17.591], [7.543, 9.944, 24.36], [6.932, 5.534, 18.019], [1.047, 9.944, 22.794], [9.528, 2.832, 19.635], [4.762, 4.845, 20.972], [2.302, 2.942, 24.375], [2.097, 5.138, 20.351], [10.135, 4.691, 23.278], [9.428, 5.832, 16.392], [7.543, 6.444, 24.362], [2.302, 9.943, 24.376], [9.02, 9.942, 22.978], [2.992, 2.078, 16.382], [9.244, 1.832, 14.414], [6.295, 2.942, 22.772], [3.797, 1.284, 19.54], [4.901, 8.267, 21.151], [3.827, 3.134, 18.748], [7.543, 2.94, 24.361], [3.45, 8.193, 24.791], [4.882, 4.696, 23.256], [5.28, 4.532, 19.005], [3.764, 6.619, 20.672], [1.047, 2.937, 22.793], [3.766, 2.944, 22.976], [0.559, 6.514, 20.706], [2.025, 0.117, 15.701], [2.144, 7.817, 20.534], [4.88, 8.197, 23.253], [4.883, 1.195, 23.255], [0.493, 3.328, 15.932], [1.006, 8.194, 24.752], [8.689, 4.69, 24.793], [7.543, 5.076, 20.428], [10.136, 8.193, 23.277], [6.124, 3.881, 15.564], [0.206, 9.429, 18.989], [5.665, 9.949, 12.915], [1.007, 1.195, 24.752], [8.693, 1.19, 24.794], [2.135, 1.601, 20.66], [9.02, 6.443, 22.983], [3.449, 4.695, 24.79], [10.232, 4.694, 21.245], [7.76, 5.027, 16.135], [10.071, 8.793, 13.239], [6.661, 1.167, 17.054], [7.598, 8.666, 20.106], [8.66, 0.693, 18.123], [10.277, 0.696, 21.037], [6.665, 6.934, 15.709], [4.176, 7.329, 16.658], [2.875, 10.09, 19.257], [9.859, 6.552, 19.087], [8.767, 8.554, 15.076], [0.562, 0.732, 16.868], [1.856, 5.653, 17.174], [2.536, 3.92, 16.814], [1.046, 4.848, 13.693], [8.374, 3.137, 16.804], [1.185, 3.154, 18.438], [5.053, 7.938, 12.184], [10.334, 3.172, 13.871], [8.176, 4.788, 11.551], [2.535, 6.494, 12.352], [6.525, 2.919, 19.124], [2.306, 8.86, 16.536], [6.477, 6.304, 12.898], [0.126, 7.94, 17.072], [9.296, 10.336, 12.044]]}, "structure_after_r2SCAN": {"cell_angstrom": [10.5, 10.5, 30.0], "elements": "Si Si Si O O Si O Si O O O O O Si O Si O Si O O O Si O O Si O O O O O Si Si Si O Si Si O Si O O O O Si O Si O O O O O Si Si O O O Si Si O O O Si O O Si O O O O O O O O Hf O O O Hf O O O O O O O O O O O Hf Hf O O O O Hf O Hf Hf Hf Hf Hf O O O O Hf O Hf O Hf Hf O O O O Hf O O Hf O Hf Hf Hf O O Hf Hf O Hf Hf O O O O Hf O O O O O O O O O U U La O O O O La O O O O O U O O O La U O O O O O La O", "tags": "10000010011110101010001000001111110011000001101000111111111011110110100012221221221222211111122111212121121212221121112221122111221221211122122111111111111111111111111111", "positions_angstrom": [[2.649, 5.557, 11.044], [4.351, 6.326, 8.788], [2.448, 8.462, 7.939], [2.838, 4.144, 6.099], [7.627, 9.33, 5.242], [5.653, 1.527, 7.689], [5.032, 0.876, 9.03], [7.677, 0.293, 5.936], [6.146, 0.677, 6.369], [1.578, 2.378, 13.562], [7.754, 8.352, 17.486], [4.056, 6.151, 10.404], [8.197, 4.831, 14.075], [7.079, 5.138, 6.042], [6.115, 3.789, 12.84], [1.261, 4.443, 6.349], [2.906, 6.408, 14.846], [0.442, 7.311, 6.29], [5.29, 8.999, 10.185], [1.574, 8.473, 6.556], [0.241, 3.421, 5.548], [9.214, 2.897, 5.864], [9.421, 7.191, 11.987], [8.537, 1.519, 5.205], [8.112, 7.9, 5.872], [5.745, 7.101, 8.63], [7.882, 7.853, 7.492], [10.353, 6.924, 7.741], [9.78, 5.37, 9.811], [3.398, 10.711, 14.628], [1.566, 9.694, 10.522], [5.273, 3.408, 14.154], [7.183, 8.665, 15.964], [1.653, 5.945, 9.856], [7.291, 6.694, 8.482], [4.309, 4.074, 6.778], [0.476, 10.134, 14.347], [7.154, 5.039, 12.796], [3.362, 9.729, 8.287], [4.557, 2.524, 7.09], [8.149, 4.062, 5.48], [8.451, 0.153, 7.354], [8.473, 1.536, 8.222], [0.718, 0.56, 10.388], [4.292, 10.068, 9.587], [7.405, 5.312, 7.633], [1.445, 8.63, 9.27], [3.285, 7.091, 7.854], [7.002, 2.208, 8.292], [9.685, 7.836, 5.437], [4.542, 0.716, 13.623], [8.862, 6.128, 10.894], [7.814, 6.914, 9.968], [6.177, 9.896, 16.048], [4.068, 5.07, 17.066], [9.817, 1.099, 11.029], [2.886, 2.964, 12.819], [8.875, 1.29, 9.748], [9.959, 2.461, 11.889], [4.376, 4.826, 8.212], [1.721, 6.34, 13.796], [2.679, 4.008, 11.55], [5.448, 1.827, 14.516], [0.441, 5.721, 8.787], [0.984, 4.418, 7.969], [3.709, 3.804, 13.986], [3.117, 10.133, 10.752], [9.368, 2.627, 7.462], [3.888, 1.734, 12.475], [7.318, 6.586, 5.307], [1.026, 5.926, 5.711], [5.529, 4.662, 5.852], [5.436, 10.367, 20.572], [3.146, 6.883, 22.904], [5.633, 1.636, 24.663], [3.146, 10.382, 22.906], [7.334, 3.4, 20.528], [5.675, 6.883, 22.706], [0.428, 6.879, 22.727], [4.249, 1.46, 21.065], [5.632, 5.134, 24.66], [2.833, 1.629, 24.724], [7.024, 1.299, 20.676], [8.072, 8.63, 24.726], [0.387, 5.129, 24.683], [5.633, 8.639, 24.656], [8.402, 3.376, 22.912], [4.144, 6.968, 18.888], [8.502, 10.522, 19.952], [7.405, 7.183, 19.235], [9.532, 8.75, 21.133], [0.61, 7.464, 14.223], [1.053, 8.957, 11.877], [5.674, 10.39, 22.702], [1.684, 6.88, 24.307], [4.935, 0.562, 18.725], [0.925, 10.35, 20.543], [0.482, 3.692, 20.452], [9.52, 1.628, 23.206], [9.621, 2.451, 17.532], [6.925, 10.381, 24.291], [6.481, 5.959, 17.859], [0.429, 10.381, 22.726], [9.044, 3.239, 19.533], [4.193, 5.309, 20.977], [1.684, 3.378, 24.306], [1.485, 5.551, 20.333], [9.517, 5.127, 23.209], [9.074, 6.157, 16.371], [6.925, 6.88, 24.293], [1.684, 10.38, 24.307], [8.402, 10.378, 22.91], [2.787, 2.145, 16.86], [9.023, 2.001, 14.414], [5.677, 3.379, 22.704], [3.254, 1.699, 19.36], [4.276, 8.707, 21.075], [3.254, 3.727, 18.952], [6.925, 3.377, 24.292], [2.832, 8.63, 24.723], [4.264, 5.132, 23.187], [4.937, 4.96, 19.095], [3.182, 7.035, 20.605], [0.43, 3.374, 22.724], [3.148, 3.381, 22.908], [-0.021, 6.933, 20.679], [1.803, 0.382, 15.829], [1.542, 8.242, 20.489], [4.263, 8.634, 23.185], [4.265, 1.632, 23.186], [0.241, 3.519, 15.864], [0.388, 8.631, 24.684], [8.071, 5.127, 24.724], [6.84, 5.436, 20.245], [9.518, 8.63, 23.209], [5.847, 4.19, 15.453], [-0.294, 9.912, 18.994], [5.394, 10.033, 13.029], [0.389, 1.632, 24.684], [8.075, 1.626, 24.725], [1.599, 1.983, 20.573], [8.402, 6.88, 22.914], [2.831, 5.132, 24.722], [9.593, 5.105, 21.167], [7.431, 5.362, 16.061], [9.972, 8.886, 13.225], [6.233, 1.49, 17.041], [6.975, 9.058, 20.003], [8.224, 1.019, 18.139], [9.725, 1.177, 21.023], [6.357, 7.296, 15.532], [3.831, 7.512, 16.609], [2.346, 10.489, 19.185], [9.329, 6.966, 19.033], [8.568, 8.813, 15.053], [0.133, 0.923, 16.738], [1.605, 5.898, 17.254], [2.249, 4.14, 17.026], [0.831, 4.98, 13.562], [8.046, 3.472, 16.758], [0.734, 3.406, 18.399], [4.942, 8.044, 12.143], [10.135, 3.311, 13.859], [8.163, 4.837, 11.563], [2.464, 6.556, 12.325], [6.023, 3.244, 19.046], [1.979, 9.092, 16.587], [6.411, 6.432, 12.786], [-0.288, 8.436, 17.142], [9.242, 10.388, 12.005]]}, "run_times": ["melt and quench of 2 cells with the learned potential PET-MAD, 64 runs (170 atoms): 2,102 to 7,234 s each on 4 vCPUs (AMD EPYC, Intel Xeon).", "r²SCAN relaxation, 128 runs (170 atoms): 391 to 4,549 s each on 16 vCPUs (AMD EPYC, Intel Xeon).", "HSE06 single point, 4 runs (170 atoms): 601 to 2,364 s each on 16 vCPUs (AMD EPYC, Intel Xeon)."]}